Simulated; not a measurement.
{"formula": "EuMgPb2", "space_group": "P4/mmm", "property": "optical response and colour of a metal", "method": {"name": "r²SCAN", "program": "dft", "known_error": "In our tests on 21 metals, its reflectance near 633 nm missed the measured one by 4 percentage points in the median, but by 19 to 28 in copper, TiN and AuAl₂, and in an earlier test by 38 in VN."}, "notes": ["The spectrum is that of independent particles, without local fields or spin–orbit coupling. The free electrons' damping isn't calculated, but taken as 0.1 eV. The transitions between bands are smeared by 0.1 eV, and their lifetimes, which would smooth peaks and dips, are left out.", "A reflectance is a flat surface's at normal incidence, and the colour is that of its mirror reflection in daylight. They and ε are means over polarisations. The film is free-standing and has that mean ε, and the sunlight is AM1.5G. The sphere is far smaller than the wavelength, and a value for a range is a mean over photon energy.", "These are the figures of the magnetic order that is given, and can change much with that order. The plasma energy and colour can be far off if the moments are false. r²SCAN misplaces the f levels of Eu, so the transitions from or to them are unreliable.", "The lowest plasmon is taken as the first energy at which ε₁ rises through zero with an ε₂ under 2, or under 5 if that zero is sharp. The strongest peak of energy loss can lie far higher. Over 8 eV ε₁ often grazes zero, so the plasmon can be many eV wide, and another zero could have counted. Its energy hasn't been tested against measurement.", "The remaining notes are on the crystal's structure and ground state.", "r²SCAN puts Eu's filled 4f levels too high, which narrows the gap of a compound of divalent Eu or closes it, and its volume can be 5% too small.", "r²SCAN can choose the wrong magnetic order in a metal."], "structure": {"cell": {"a": 4.943, "c": 4.58}, "sites": [["Eu", "1a", 0, 0, 0], ["Mg", "1c", 0.5, 0.5, 0], ["Pb", "2e", 0, 0.5, 0.5]], "relaxed_in": "r²SCAN", "starting_structure": "a calculated one from the Alexandria database"}, "values": {"unscreened_plasma_energy_of_free_electrons_eV": 4.66, "least_unscreened_plasma_energy_over_polarisations_eV": 4.61, "polarisation_of_plasmon_and_onset": "none, as they are those of the mean ε", "lowest_plasmon_eV": 12.03, "interband_onset_eV": null, "reflectance_percent": {"450 nm": 59, "550 nm": 68, "633 nm": 71, "650 nm": 72}, "permittivity_at_633_nm": {"ε1": -13, "ε2": 13}, "interband_ε2": {"0.5 eV": 127, "0.75 eV": 91, "1 eV": 47, "1.25 eV": 28, "1.5 eV": 18, "2 eV": 12, "3 eV": 8.5, "5 eV": 6.4}, "plasmonic_quality_−ε1/ε2_at_633_nm": 1.1, "colour_CIELAB": {"L*": 86, "a*": 0, "b*": 7, "C*": 7}, "sunlight_absorbed_by_an_opaque_piece_percent": 27, "daylight_through_a_10_nm_film_percent": 32, "width_of_hyperbolic_range_eV": 0.0, "absorption_of_a_small_sphere_in_water_um2_per_um3": {"400 to 700 nm": 20, "700 to 1350 nm": 3.5}, "mean_interband_ε2_from_800_to_2500_nm": 58}, "ground_state": {"method": "r²SCAN", "program": "dft", "energy_above_hull_meV_per_atom": 33, "magnetic_order": "antiferromagnetic"}, "notes_on_the_results": {"notes": ["The free electrons' plasma energy is 4.66 eV (4.6 across c and 4.8 along c). With the transitions between bands, the lowest plasmon lies at 12.03 eV, where the mean ε₁ rises through zero and ε₂, with the free electrons' part, is 0.45.", "The mean ε₂ of the transitions between bands is already over 1 at 0.3 eV, the lowest energy that is looked at, so no onset is given. A clear window, in which it stays under 1 just above the plasmon, is looked for only where the plasmon lies under 5 eV.", "At 633 nm, by axis, ε is −18 + 12i across c and −4.6 + 15i along c. Depending on the polarisation, it reflects 79% across c and 56% along c, a contrast of 23 points.", "The absorption of a small sphere of it in water has no strong, clear peak between 0.5 and 5 eV, but rises to 82 μm² per μm³ by 5 eV. The sphere's plasmon needs ε₁ near −3.5 and a small ε₂.", "The remaining notes are on the crystal's structure and ground state.", "Spin–orbit coupling takes the ground state's density of states at the Fermi level from 0.49 to 0.61 per eV per atom."]}, "run_times": {"this_property": ["r²SCAN single point with independent-particle optics (8 atoms, 384 k-points, 96-point k-mesh for the optics, 143 bands, k·p interpolation between the k-points, spin-polarised): 2.7 min on 4 vCPUs (Intel Xeon)."]}}